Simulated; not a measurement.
{"formula": "BaGe2F6", "space_group": "C2/c", "property": "elastic stiffness", "method": {"name": "r²SCAN, from the stresses under strains of about 1% with the atoms relaxed, at 0 K", "program": "dft", "known_error": "In our tests of r²SCAN on semiconductors and insulators without moments, the bulk modulus was typically 6% from the measured one (167 crystals), and the shear modulus 4%, mostly too high (57)."}, "notes": ["The constants are the independent ones, in Voigt's notation, with x along a and y in the plane of a and b.", "The first three moduli are a polycrystal's, as Hill's means of Reuss's and Voigt's bounds, and they give the sound speeds and the Debye temperature. The hydrostatic bulk modulus is a single crystal's, in the limit of zero pressure. The minimum conductivity is Cahill's estimate of what vibrations alone would carry in the same solid fully disordered, at high temperature, and isn't the crystal's.", "An elastically stable crystal can still have unstable vibrations.", "The remaining notes are on the crystal's structure and ground state.", "The gap of a halide in r²SCAN is typically 25 to 35% too narrow, by our tests."], "caution": "Some of these results are doubtful; see the notes after them.", "structure": {"cell": {"a": 11.579, "b": 8.097, "c": 8.505, "beta": 126.75}, "sites": [["Ba", "4e", 0, 0.1492, 0.25], ["Ge", "8f", 0.1665, 0.3982, 0.7481], ["F", "8f", 0.1075, 0.3884, 0.1582], ["F", "8f", 0.141, 0.031, 0.0837], ["F", "8f", 0.1976, 0.3661, 0.5592]], "relaxed_in": "r²SCAN", "starting_structure": "a calculated one from the Alexandria database"}, "values": {"bulk_modulus_GPa": 25.8, "shear_modulus_GPa": 12.0, "young_modulus_GPa": 31.1, "poisson_ratio": 0.3, "elastically_stable": true, "elastic_constants_GPa": {"C11": 52.3, "C12": 16.5, "C13": 14.6, "C22": 27.9, "C23": 24.6, "C33": 55.8, "C44": 19.4, "C55": 11.5, "C66": 15.5, "C15": 3.9, "C25": -5.3, "C35": 2.8, "C46": -3.2}, "density_g_per_cm3": 4.12, "hydrostatic_bulk_modulus_GPa": 24.2, "bulk_modulus_bounds_GPa": [24.2, 27.5], "shear_modulus_bounds_GPa": [9.3, 14.6], "universal_anisotropy_index": 3.0, "bulk_over_shear_modulus": 2.16, "young_moduli_along_x_y_z_GPa": [37.0, 10.3, 28.1], "linear_compressibilities_along_x_y_z_per_TPa": [7.53, 33.2, 0.71], "longitudinal_sound_speed_km_per_s": 3.18, "transverse_sound_speed_km_per_s": 1.7, "mean_sound_speed_km_per_s": 1.9, "debye_temperature_K": 217, "minimum_lattice_thermal_conductivity_W_per_m_K": 0.54}, "ground_state": {"method": "r²SCAN", "program": "dft", "energy_above_hull_meV_per_atom": 60, "magnetic_order": "none"}, "notes_on_the_results": {"notes": ["The crystal is so anisotropic that its polycrystal's shear modulus, and what follows from that, is only a rough guide."]}, "run_times": {"this_property": ["r²SCAN relaxation in a fixed cell for the elastic constants, 9 runs (18 atoms, 60 k-points): from 10 s (2 steps) to 26 s (6 steps) on 16 vCPUs (AMD EPYC), summing to 2.4 min."]}}